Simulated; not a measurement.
{"formula": "AlO(OH)", "space_group": "Pnma", "property": "relaxed structure and ground state", "method": {"name": "r²SCANh", "program": "dft", "in_general": "The crystal is relaxed with density functional theory in a plane-wave PAW code, using r²SCANh, a hybrid of r²SCAN with a tenth of exact exchange, with spin. DFT starts from a learned potential's guess (PET-MAD or PET-OMat) where that lies near the starting structure, and from the starting structure too where the guess goes far. A few collinear magnetic orders are tried wherever a moment survives, and the relaxation keeps the starting symmetry unless such an order lowers it. All this is at 0 K, for perfectly ordered crystals, without zero-point energy, spin–orbit coupling, a Hubbard U or long-range dispersion forces. Here r²SCAN relaxes each crystal first and searches its magnetic orders. r²SCANh then relaxes it again on a coarser k-mesh, and its energy is corrected to the usual mesh by the change that r²SCAN shows between the two. That leaves an error of about 2 meV per atom in an insulator, and up to 20 in a metal. Where both functionals give a crystal no moments and a gap of over 0.15 eV, and r²SCAN shows that the coarser mesh displaces its structure, that is corrected in the same way."}, "values": {"volume_Å3_per_atom": 7.31, "density_g_per_cm3": 3.41, "formation_energy_eV_per_atom": -2.521, "band_gap_eV": 7.56, "least_direct_gap_eV": 7.56, "magnetic_order": "none"}, "structure": {"cell": {"a": 9.388, "b": 2.836, "c": 4.393}, "sites": [["Al", "4c", 0.1446, 0.25, 0.0461], ["O", "4c", 0.3012, 0.25, 0.789], ["O", "4c", 0.4463, 0.25, 0.3036], ["H", "4c", 0.4123, 0.25, 0.0906]], "relaxed_in": "r²SCANh", "starting_structure": "a measured one from the Crystallography Open Database", "before_relaxation": {"space_group": "Pnma", "cell": {"a": 9.425, "b": 2.845, "c": 4.401}, "sites": [["Al", "4c", 0.1446, 0.25, 0.0448], ["O", "4c", 0.3012, 0.25, 0.7877], ["O", "4c", 0.4465, 0.25, 0.303], ["H", "4c", 0.4124, 0.25, 0.0905]]}}, "measured": ["Measured at an unlisted temperature: a = 9.425 Å, b = 2.845 Å and c = 4.401 Å (Hill, Physics and Chemistry of Minerals, 1979; COD 9005758). The relaxed volume is 0.9% smaller. In the measured cell, the relaxed fractional coordinates put every atom within 0.01 Å of its measured place."], "notes_on_the_results": {"notes": ["Relaxed AlO(OH): space group Pnma, 16 atoms in the primitive cell, 7.31 Å³ per atom, 3.41 g/cm³", "Neighbours: Al has 6 O (3 at 1.85 and 3 at 1.97 Å) [AlO₆ octahedron, angles 77 to 100°]. O1 has 1 H at 1.69 Å on another atom and 3 Al at 1.85 Å. O2 has 1 H at 0.99 Å and 3 Al at 1.97 Å. H has 1 O at 0.99 Å, and faces 1 O at 1.69 Å (O–H···O 161°). The shortest Al–Al distance is 2.84 Å.", "Formation energy: −2.521 eV per atom, from fcc Al (space group Fm-3m), O₂ molecules and H₂ molecules.", "Magnetism: no moments.", "r²SCAN had relaxed the crystal to 7.36 Å³ per atom.", "Band gap (r²SCANh): 7.56 eV, direct, at Γ. On this structure r²SCAN's gap is 6.64 eV, and direct."]}, "run_times": {"this_calculation": ["r²SCAN single point, 4 runs (16 atoms): from 3 s (24 k-points) to 12 s (324 k-points) on 4 vCPUs (AMD EPYC), summing to 32 s.", "r²SCAN relaxation (16 atoms, 80 k-points, 6 steps): 8 s on 4 vCPUs (AMD EPYC).", "r²SCANh relaxation (16 atoms, 24 k-points, 6 steps): 13 s on 16 vCPUs (AMD EPYC).", "r²SCAN single point with band energies (16 atoms, 80 k-points, bands at 126 k-points): 4 s on 16 vCPUs (AMD EPYC).", "r²SCAN single point with band energies (16 atoms, 80 k-points, bands at 4 k-points): 4 s on 4 vCPUs (AMD EPYC).", "r²SCANh single point (16 atoms, 64 k-points): 6 s on 16 vCPUs (AMD EPYC).", "Together these used 9.1 vCPU-minutes."]}}